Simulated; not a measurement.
{"formula": "BaRh5P3", "space_group": "Cmcm", "property": "electric field gradients and quadrupole couplings", "method": {"name": "r²SCAN", "program": "dft", "known_error": "In our tests on 74 crystals, 83 quadrupole couplings of various elements lay typically 10% from the measured ones, and within 25% four times in five, though small ones can be far off."}, "notes": ["The gradients are for atoms at rest. Vzz is the tensor's principal value of largest size. A coupling is the size of eQVzz/h, for the isotope's tabulated quadrupole moment Q (Stone, IAEA, INDC(NDS)-0833, 2021). A site's number counts its element's sites in the structure's order."], "values": {"sites": {"Ba": {"Vzz_1e21_V_per_m2": 7.45, "asymmetry": 0.46, "Vzz_axis": "along a", "isotope": "137Ba", "quadrupole_coupling_size_MHz": 42.5, "highest_NQR_line_MHz": 22.0}, "Rh1": {"Vzz_1e21_V_per_m2": 5.98, "asymmetry": 0.11}, "Rh2": {"Vzz_1e21_V_per_m2": -3.49, "asymmetry": 0.37}, "Rh3": {"Vzz_1e21_V_per_m2": 9.17, "asymmetry": 0.6}, "P1": {"Vzz_1e21_V_per_m2": -2.32, "asymmetry": 0.4}, "P2": {"Vzz_1e21_V_per_m2": -3.69, "asymmetry": 0.19}}}, "structure": {"cell": {"a": 3.888, "b": 12.244, "c": 12.383}, "sites": [["Ba", "4c", 0, 0.1593, 0.25], ["Rh", "4a", 0, 0, 0], ["Rh", "8f", 0, 0.2056, 0.5694], ["Rh", "8f", 0, 0.4396, 0.1405], ["P", "4c", 0, 0.8917, 0.25], ["P", "8f", 0, 0.3858, 0.5365]], "relaxed_in": "r²SCAN", "starting_structure": "a guess, made by putting other elements into a known structure and scaling its cell"}, "ground_state": {"method": "r²SCAN", "program": "dft", "energy_above_hull_meV_per_atom": 75, "magnetic_order": "none"}, "notes_on_the_results": {"notes": ["At Rh1, Rh2, Rh3, P1 and P2, a coarser mesh of k-points may change the gradient by up to a quarter, or by 0.04 × 10²¹ V/m² where it is small."]}, "run_times": {"this_property": ["r²SCAN single point with electric field gradients, 2 runs (18 atoms): 24 s (324 k-points) and 27 s (640 k-points) on 16 vCPUs (Intel Xeon)."]}}